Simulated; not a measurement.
{"formula": "RbCu4Cl7", "space_group": "Pmn2_1", "property": "electric field gradients and quadrupole couplings", "method": {"name": "r²SCAN+U+rVV10 (U = 3 eV on Cu)", "program": "dft", "known_error": "In our tests on 74 crystals, none a known magnet or with a U, 83 quadrupole couplings lay typically 10% from the measured ones, but small ones can be far off, and in four salts with nearly degenerate d orbitals Fe's Mössbauer splittings were mostly 1.6 to 3 times too large."}, "notes": ["The gradients are for atoms at rest. Vzz is the tensor's principal value of largest size. A coupling is the size of eQVzz/h, for the isotope's tabulated quadrupole moment Q (Stone, IAEA, INDC(NDS)-0833, 2021). A site's number counts its element's sites in the structure's order.", "The gradients are those of the magnetic state, whose order, uneven filling of the orbitals or slight distortion can give a site a gradient or an asymmetry that the structure's symmetry forbids. Where it makes a site's atoms differ, the largest is given. An NQR line leaves out the hyperfine field of that order, which would split it.", "The remaining notes are on the crystal's structure and ground state.", "r²SCAN+U+rVV10 can choose the wrong magnetic order, or give one to a crystal that really has none."], "caution": "Some of these results are doubtful; see the notes after them.", "values": {"sites": {"Rb": {"Vzz_1e21_V_per_m2": -0.78, "asymmetry": 0.75, "isotope": "87Rb", "quadrupole_coupling_size_MHz": 2.52, "highest_NQR_line_MHz": 1.37}, "Cu1": {"Vzz_1e21_V_per_m2": -8.01, "asymmetry": 0.36, "Vzz_axis": "at 73° to its shortest bond (to Cl)", "isotope": "63Cu", "quadrupole_coupling_size_MHz": 42.6, "highest_NQR_line_MHz": 21.8}, "Cu2": {"Vzz_1e21_V_per_m2": -7.71, "asymmetry": 0.3, "Vzz_axis": "at 68° to its shortest bond (to Cl)", "isotope": "63Cu", "quadrupole_coupling_size_MHz": 41.0, "highest_NQR_line_MHz": 20.8}, "Cl1": {"Vzz_1e21_V_per_m2": -12.9, "asymmetry": 0.61, "isotope": "35Cl", "quadrupole_coupling_size_MHz": 25.4, "highest_NQR_line_MHz": 13.5}, "Cl2": {"Vzz_1e21_V_per_m2": 10.2, "asymmetry": 0.95, "isotope": "35Cl", "quadrupole_coupling_size_MHz": 20.2, "highest_NQR_line_MHz": 11.5}, "Cl3": {"Vzz_1e21_V_per_m2": -8.28, "asymmetry": 0.97, "isotope": "35Cl", "quadrupole_coupling_size_MHz": 16.3, "highest_NQR_line_MHz": 9.36}, "Cl4": {"Vzz_1e21_V_per_m2": -7.57, "asymmetry": 0.5, "isotope": "35Cl", "quadrupole_coupling_size_MHz": 14.9, "highest_NQR_line_MHz": 7.78}}}, "structure": {"cell": {"a": 15.489, "b": 5.977, "c": 5.936}, "sites": [["Rb", "2a", 0, 0.195, 0], ["Cu", "4b", 0.1222, 0.6504, 0.39], ["Cu", "4b", 0.2519, 0.8195, 0.9263], ["Cl", "2a", 0, 0.8124, 0.5097], ["Cl", "4b", 0.116, 0.2957, 0.5082], ["Cl", "4b", 0.1175, 0.7147, 0.0092], ["Cl", "4b", 0.252, 0.8049, 0.5215]], "relaxed_in": "r²SCAN+U+rVV10 (U = 3 eV on Cu)", "starting_structure": "a calculated one from the Alexandria database"}, "ground_state": {"method": "r²SCAN+U+rVV10", "program": "dft", "energy_above_hull_meV_per_atom": 19, "magnetic_order": "ferromagnetic", "kind_of_order_is_decided_in_this_method": false}, "notes_on_the_results": {"notes": ["By Löwdin's projections, Cu1's d orbitals hold 9.66 electrons, and dxy + dx²−y² − (dxz + dyz)/2 − dz² is −0.25, with z along the axis of Vzz; Cu2's d orbitals hold 9.64 electrons, and dxy + dx²−y² − (dxz + dyz)/2 − dz² is −0.28, with z along the axis of Vzz. These counts move charge from anions to cations, so they compare only between sites with like neighbours, and to about 0.03 electron. A positive imbalance makes Vzz more positive, but uneven p orbitals, which aren't counted, often outweigh it.", "At Rb, Cl1, Cl2, Cl3 and Cl4, a coarser mesh of k-points may change the gradient by up to a quarter, or by 0.04 × 10²¹ V/m² where it is small.", "Where the asymmetry is near 1, Vzz's sign and axis say little.", "The remaining notes are on the crystal's structure and ground state.", "The crystal's relaxation moved far from the starting structure.", "The magnetic order is undecided, since the lowest states are too close to rank with confidence.", "The electrons with a U may settle in several states, and this is the lowest that a search found in this cell.", "The crystal comes out as a metal with its U, which suits insulators: a U favours moments, and an order of charges or orbitals that would open a gap can be missed."]}, "run_times": {"this_property": ["r²SCAN+U+rVV10 single point with electric field gradients, 2 runs (24 atoms, spin-polarised): 4.4 min (196 k-points) and 6.2 min (336 k-points) on 16 vCPUs (Intel Xeon).", "r²SCAN+U+rVV10 single point (24 atoms, 196 k-points, spin-polarised): 4.7 min on 16 vCPUs (Intel Xeon).", "Together these used 4.1 vCPU-hours."]}}